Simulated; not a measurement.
{"subject": "A step of wet etching: the Ge–Si bond of Ge(OH)₂–Si on an edge of a ten-atom cage cut from silicon and capped with H, as on a (100) face, with Si elsewhere, attacked in water by F⁻, with 3 further water molecules", "context": "The cluster is a free molecule that stands for one site of SiGe, with no lattice to hold it. The etchant is met in ammonium fluoride and buffered HF. Clusters and etchants are crossed systematically, so this needn't be a workable etch, and one step's rate isn't a film's etch rate.", "cluster_smiles": "[OH][Ge:1]1([OH])[SiH]2[SiH2][SiH]3[SiH2][SiH]([SiH2]2)[SiH2][SiH:2]1[SiH2]3", "etchant_smiles": "[F-:3]", "numbered_atoms": "1 is the centre, 2 leaves it, and 3 or an atom like it attacks. Protons on N, O, S and halogens are free to move, so the names are of the starting forms.", "total_charge": -1, "method": {"search": "A learned potential (OrbMol-v2), with a correction for the solvent that we fitted to DFT, searched at random for the complexes, intermediates and saddles, with protons passing directly or by way of the other molecules. It kept only paths on which the named etchant breaks the named bond, though a water may bind the centre too, and which leave the cluster's other bonds whole. So an attack by another of the molecules, on another bond or on a capping group may be faster. Most of that search ran on a quicker network that we taught to copy the potential, which then refined the lowest. All structures are closed shells, so no path by way of radicals, or of the solid's own electrons and holes, was searched.", "structures_and_vibrations": "B3LYP-D4 in PySCF, in a C-PCM continuum of water with SMD's radii (but at least 2 Å for metals), then converged the lowest candidates, followed each saddle downhill to both its ends by relaxations in short steps, and gave the vibrations, by differences of its forces. Its basis is def2-SVP on H to F, and def2-TZVP on heavier atoms without the main groups' f functions, with diffuse functions on N, chalcogens and halogens. Every structure, vibration and energy here is from DFT or beyond. ", "energies": "Final energies are single points by PySCF, in the def2-TZVPD basis with density fitting, in SMD's continuum of water at 25 °C, with SMD18's radii for Br and I and at least 2 Å for each metal. Elements past Kr have def2's scalar-relativistic core potentials, and there is no other relativity, no spin–orbit coupling and no counterpoise correction. The second continuum is C-PCM, with 1.2 times the van der Waals radii (1.32 Å for H, and at least 2.4 Å for metals) and no surface tensions. The values in a vacuum are on the same structures. There most ions with two or more negative charges don't bind their last electrons, which only the basis holds in.", "charges_and_bond_orders": "Charges, Wiberg's bond orders (both in intrinsic atomic orbitals) and frontier levels are ωB97M-V's in SMD. Atoms are numbered by their lines in that point's own structure, and angles are in degrees.", "free_energies": "A free energy adds to each method's energy the zero-point and thermal terms of a rigid rotor and harmonic oscillator, with Grimme's free-rotor entropy for soft modes, at 1 mol/L. Each state is the lowest arrangement that was found for it, with no symmetry number or entropy of conformers, so values are for one bond. Changes of conformer and of hydrogen bonds, the moves of protons away from an intermediate's centre or within the reactants' and products' complexes, and a metal's uptake of water are all taken to be fast.", "barriers_and_rates": "The barrier is the largest rise in free energy along the path, from the separate reactants, their complex, or any intermediate that is reached before that rise's top. B3LYP-D4, with estimated thermal terms, judges which minima off the path are so reached. But where such a minimum seemed deep enough to raise the barrier, and its way in lay within about 30 kJ/mol of that top, ωB97M-V at 25 °C settles it for all methods. Every method's barrier is along the path that is lowest by ωB97M-V, which needn't be its own lowest. Rates are Eyring's, with no tunnelling or recrossing. The continuum is that of pure water at 25 °C at every temperature, which is a rough stand-in for a hot or concentrated bath, and its own entropy is counted in the energy. Bringing molecules together costs a gas's entropy here, so a barrier from the separate reactants probably grows too fast with temperature, by roughly 15 kJ/mol in 100 K, and these rates give no reliable activation energy."}, "known_errors": "These calculations missed their check against measurements, in every method. On 31 measured rates of molecules in water, ωB97M-V's barriers are 13 kJ/mol (17%) off on average, which is over a hundredfold in rate. It orders 49 of 53 clearly different pairs of molecules' rates rightly, but its differences are about as far off as the measured ones are large. Against 19 etch rates of Si, Ge and their compounds, each taken as one site's barrier, it's 27 kJ/mol (30%) off, and orders only 16 of 21 clear pairs rightly, so it doesn't predict selectivities. Its 22 activation energies are 30 kJ/mol (51%) too low on average. No molecule tested an oxidation, fluoride's attack on Si, or any bond of Si or Ge but Si–O, and nothing tested HfO₂, ZrO₂, a low-k film or any III–V compound but AlN. For bonds of Ge, ωB97M-V rightly makes SiGe slower than Si in TMAH, but with a barrier 40 kJ/mol (46%) too high. That of Ge in H₂O₂ is 57 (83%) too high, which wrongly makes it slower than Si there, though it really etches far faster. In our own tests, three new searches in place of the one, with an earlier and less thorough way of following them up, moved 102 barriers by 4 kJ/mol (6%) on average, 13 of them by over 10, and by at most 26. Converging and vibrating the structures again in a triple-zeta basis on every atom moved 21 smaller cases' barriers by 1.2 kJ/mol (1.4%) on average, and by at most 4. The forces leave out the grid's response. Adding it, on a finer grid, moved 34 structures' free energies by 0.3 kJ/mol on average (0.4% of a typical barrier), and by at most 3.", "separate_reactants": {"about": "The zero of every level is the cluster alone at 1 mol/L, and the etchant together with its waters at 1 mol/L, each in the continuum.", "cluster": {"centre": "Ge2", "centre's_charge": 0.92, "centre's_neighbours": [{"atoms": "Ge2–Si11", "group": "SiH(Si)(Si), which leaves", "length_ang": 2.41, "bond_order": 0.92, "charge": 0.02}, {"atoms": "Ge2–O1", "group": "OH", "length_ang": 1.831, "bond_order": 0.72, "charge": -0.89, "hydrogen_bonds_accepted": 0, "angle_from_the_leaving_atom": 111}, {"atoms": "Ge2–O3", "group": "OH", "length_ang": 1.819, "bond_order": 0.77, "charge": -0.87, "hydrogen_bonds_accepted": 0, "angle_from_the_leaving_atom": 113}, {"atoms": "Ge2–Si4", "group": "SiH(Si)(Si)", "length_ang": 2.403, "bond_order": 0.93, "charge": 0.03, "angle_from_the_leaving_atom": 114}], "highest_filled_eV": -8.94, "lowest_empty_eV": 0.326}, "etchant_with_its_waters": {"molecules": "F⁻ + 3 H₂O", "highest_filled_eV": -11.043, "imaginary_modes_counted_as_real_per_cm": ["44i"]}}, "mechanism": "associative: the centre takes a new group, and the bond breaks afterwards", "lowest_path_found": [{"point": "the reactants' complex", "molecules": "GeSi₉H₁₆O₂ + F⁻ + 3 H₂O", "free_energy_at_25_C_kJ_per_mol": {"ωB97M-V": 20.1, "PBE0-D3(BJ)": 18.6, "r²SCAN-D4": 13.7, "LC-ωPBE-D3(BJ)": 23.4, "ωB97M-V in C-PCM": 17.3}, "energy_without_thermal_terms_by_ωB97M-V_kJ_per_mol": -59.8, "centre": "Ge2", "centre's_charge": 0.89, "centre's_neighbours": [{"atoms": "Ge2–Si11", "group": "SiH(Si)(Si), which leaves", "length_ang": 2.411, "bond_order": 0.91, "charge": 0.01}, {"atoms": "Ge2–O1", "group": "OH", "length_ang": 1.822, "bond_order": 0.77, "charge": -0.9, "hydrogen_bonds_accepted": 0, "angle_from_the_leaving_atom": 108}, {"atoms": "Ge2–O3", "group": "OH", "length_ang": 1.82, "bond_order": 0.76, "charge": -0.86, "hydrogen_bonds_accepted": 1, "angle_from_the_leaving_atom": 113}, {"atoms": "Ge2–Si4", "group": "SiH(Si)(Si)", "length_ang": 2.396, "bond_order": 0.95, "charge": 0.05, "angle_from_the_leaving_atom": 114}]}, {"point": "saddle 1", "what": "Between the two ends of its descents, Ge2–F13 forms.", "unstable_mode_per_cm": "66i", "that_mode_mostly_changes": ["Ge2–F13"], "free_energy_at_25_C_kJ_per_mol": {"ωB97M-V": 44.7, "PBE0-D3(BJ)": 55.8, "r²SCAN-D4": 44.7, "LC-ωPBE-D3(BJ)": 54.3, "ωB97M-V in C-PCM": 38.7}, "energy_without_thermal_terms_by_ωB97M-V_kJ_per_mol": -39.8, "centre": "Ge2", "centre's_charge": 0.89, "centre's_neighbours": [{"atoms": "Ge2–Si11", "group": "SiH(Si)(Si), which leaves", "length_ang": 2.399, "bond_order": 0.92, "charge": 0.05}, {"atoms": "Ge2–O1", "group": "OH", "length_ang": 1.831, "bond_order": 0.72, "charge": -0.85, "hydrogen_bonds_accepted": 1, "angle_from_the_leaving_atom": 113}, {"atoms": "Ge2–O3", "group": "OH", "length_ang": 1.859, "bond_order": 0.68, "charge": -0.85, "hydrogen_bonds_accepted": 1, "angle_from_the_leaving_atom": 107}, {"atoms": "Ge2–Si4", "group": "SiH(Si)(Si)", "length_ang": 2.397, "bond_order": 0.93, "charge": 0.05, "angle_from_the_leaving_atom": 115}, {"atoms": "Ge2–F13", "group": "F", "length_ang": 2.655, "bond_order": 0.09, "charge": -0.74, "hydrogen_bonds_accepted": 2, "angle_from_the_leaving_atom": 88}]}, {"point": "intermediate 1", "what": "an adduct", "molecules": "GeSi₉H₁₆O₂F⁻ + 3 H₂O", "free_energy_at_25_C_kJ_per_mol": {"ωB97M-V": 29.8, "PBE0-D3(BJ)": 43.2, "r²SCAN-D4": 31.6, "LC-ωPBE-D3(BJ)": 40.9, "ωB97M-V in C-PCM": 24.5}, "energy_without_thermal_terms_by_ωB97M-V_kJ_per_mol": -46.4, "centre": "Ge2", "centre's_charge": 0.93, "centre's_neighbours": [{"atoms": "Ge2–Si11", "group": "SiH(Si)(Si), which leaves", "length_ang": 2.398, "bond_order": 0.92, "charge": 0.04}, {"atoms": "Ge2–O1", "group": "OH", "length_ang": 1.923, "bond_order": 0.57, "charge": -0.87, "hydrogen_bonds_accepted": 1, "angle_from_the_leaving_atom": 95}, {"atoms": "Ge2–O3", "group": "OH", "length_ang": 1.845, "bond_order": 0.7, "charge": -0.84, "hydrogen_bonds_accepted": 1, "angle_from_the_leaving_atom": 122}, {"atoms": "Ge2–Si4", "group": "SiH(Si)(Si)", "length_ang": 2.398, "bond_order": 0.92, "charge": 0.05, "angle_from_the_leaving_atom": 115}, {"atoms": "Ge2–F13", "group": "F", "length_ang": 2.141, "bond_order": 0.27, "charge": -0.68, "hydrogen_bonds_accepted": 1, "angle_from_the_leaving_atom": 87}]}, {"point": "held point 1", "what": "No lower saddle was found for this part, in which Ge2–Si11 breaks. In its place this is the structure relaxed with Ge2–Si11 held apart, from which DFT falls to the bonded side when it's let go.", "force_left_on_that_bond_eV_per_ang": 0.02, "free_energy_at_25_C_kJ_per_mol": {"ωB97M-V": 94.6, "PBE0-D3(BJ)": 102.1, "r²SCAN-D4": 94.4, "LC-ωPBE-D3(BJ)": 122.1, "ωB97M-V in C-PCM": 80.4}, "energy_without_thermal_terms_by_ωB97M-V_kJ_per_mol": 30.8, "centre": "Ge2", "centre's_charge": 1.36, "centre's_neighbours": [{"atoms": "Ge2–Si11", "group": "SiH(Si)(Si), which leaves", "length_ang": 3.909, "bond_order": 0.03, "charge": -0.41}, {"atoms": "Ge2–O1", "group": "OH", "length_ang": 1.8, "bond_order": 0.75, "charge": -0.84, "hydrogen_bonds_accepted": 1, "angle_from_the_leaving_atom": 57}, {"atoms": "Ge2–O3", "group": "OH", "length_ang": 1.79, "bond_order": 0.79, "charge": -0.85, "hydrogen_bonds_accepted": 1, "angle_from_the_leaving_atom": 91}, {"atoms": "Ge2–Si4", "group": "SiH(Si)(Si)", "length_ang": 2.392, "bond_order": 0.92, "charge": 0.04, "angle_from_the_leaving_atom": 83}, {"atoms": "Ge2–F13", "group": "F", "length_ang": 1.799, "bond_order": 0.59, "charge": -0.6, "hydrogen_bonds_accepted": 0, "angle_from_the_leaving_atom": 154}], "other_imaginary_modes_counted_as_real_per_cm": ["35i"]}, {"point": "intermediate 2", "what": "an intermediate with the bond broken and a new group on the centre", "molecules": "GeSi₉H₁₆O₂F⁻ + 3 H₂O", "free_energy_at_25_C_kJ_per_mol": {"ωB97M-V": 93.1, "PBE0-D3(BJ)": 98.5, "r²SCAN-D4": 90.1, "LC-ωPBE-D3(BJ)": 120.0, "ωB97M-V in C-PCM": 82.6}, "energy_without_thermal_terms_by_ωB97M-V_kJ_per_mol": 24.7, "centre": "Ge2", "centre's_charge": 1.37, "centre's_neighbours": [{"atoms": "Ge2–Si11", "group": "SiH(Si)(Si), which leaves", "length_ang": 4.238, "bond_order": 0, "charge": -0.42}, {"atoms": "Ge2–O1", "group": "OH", "length_ang": 1.799, "bond_order": 0.75, "charge": -0.84, "hydrogen_bonds_accepted": 1, "angle_from_the_leaving_atom": 48}, {"atoms": "Ge2–O3", "group": "OH", "length_ang": 1.791, "bond_order": 0.79, "charge": -0.86, "hydrogen_bonds_accepted": 1, "angle_from_the_leaving_atom": 104}, {"atoms": "Ge2–Si4", "group": "SiH(Si)(Si)", "length_ang": 2.39, "bond_order": 0.92, "charge": 0.03, "angle_from_the_leaving_atom": 81}, {"atoms": "Ge2–F13", "group": "F", "length_ang": 1.796, "bond_order": 0.6, "charge": -0.59, "hydrogen_bonds_accepted": 0, "angle_from_the_leaving_atom": 142}]}, {"point": "saddle 2", "what": "Between the two ends of its descents, H18 moves from O3 to Si11.", "unstable_mode_per_cm": "1519i", "that_mode_mostly_changes": ["O3–H18", "Si11–H18"], "free_energy_at_25_C_kJ_per_mol": {"ωB97M-V": 117.4, "PBE0-D3(BJ)": 115.9, "r²SCAN-D4": 96.7, "LC-ωPBE-D3(BJ)": 136.7, "ωB97M-V in C-PCM": 106.4}, "energy_without_thermal_terms_by_ωB97M-V_kJ_per_mol": 56.6, "centre": "Ge2", "centre's_charge": 1.36, "centre's_neighbours": [{"atoms": "Ge2–Si11", "group": "SiH(Si)(Si), which leaves", "length_ang": 4.233, "bond_order": 0, "charge": -0.16}, {"atoms": "Ge2–O1", "group": "OH", "length_ang": 1.797, "bond_order": 0.79, "charge": -0.9, "hydrogen_bonds_accepted": 0, "angle_from_the_leaving_atom": 143}, {"atoms": "Ge2–O3", "group": "OH", "length_ang": 1.759, "bond_order": 0.87, "charge": -0.9, "hydrogen_bonds_accepted": 2, "angle_from_the_leaving_atom": 40}, {"atoms": "Ge2–Si4", "group": "SiH(Si)(Si)", "length_ang": 2.39, "bond_order": 0.91, "charge": 0.01, "angle_from_the_leaving_atom": 84}, {"atoms": "Ge2–F13", "group": "F", "length_ang": 1.814, "bond_order": 0.56, "charge": -0.61, "hydrogen_bonds_accepted": 0, "angle_from_the_leaving_atom": 106}], "other_changing_bonds": [{"atoms": "O3–H18", "length_ang": 1.303, "bond_order": 0.33}, {"atoms": "Si11–H18", "length_ang": 1.794, "bond_order": 0.6}]}, {"point": "the products' complex", "molecules": "GeSi₉H₁₆O₂F⁻ + 3 H₂O", "free_energy_at_25_C_kJ_per_mol": {"ωB97M-V": 43.3, "PBE0-D3(BJ)": 60.1, "r²SCAN-D4": 39.6, "LC-ωPBE-D3(BJ)": 59.5, "ωB97M-V in C-PCM": 41.8}, "energy_without_thermal_terms_by_ωB97M-V_kJ_per_mol": -21.2, "centre": "Ge2", "centre's_charge": 1.35, "centre's_neighbours": [{"atoms": "Ge2–Si11", "group": "SiH₂(Si)(Si), which leaves", "length_ang": 4.247, "bond_order": 0, "charge": 0.22}, {"atoms": "Ge2–O1", "group": "OH", "length_ang": 1.804, "bond_order": 0.75, "charge": -0.91, "hydrogen_bonds_accepted": 0}, {"atoms": "Ge2–O3", "group": "O", "length_ang": 1.725, "bond_order": 1.03, "charge": -1.01, "hydrogen_bonds_accepted": 2}, {"atoms": "Ge2–Si4", "group": "SiH(Si)(Si)", "length_ang": 2.401, "bond_order": 0.89, "charge": 0.0}, {"atoms": "Ge2–F13", "group": "F", "length_ang": 1.832, "bond_order": 0.53, "charge": -0.63, "hydrogen_bonds_accepted": 0}]}], "barrier": {"at_25_C_kJ_per_mol": {"ωB97M-V": 117.4, "PBE0-D3(BJ)": 115.9, "r²SCAN-D4": 96.7, "LC-ωPBE-D3(BJ)": 136.7, "ωB97M-V in C-PCM": 106.4}, "range_over_the_methods_kJ_per_mol": 40.0, "that_range_as_percent_of_ωB97M-V's_barrier": 34, "by_ωB97M-V_it_runs": "from the separate reactants to saddle 2", "its_parts_by_ωB97M-V_kJ_per_mol": {"energy_in_a_vacuum": -71.4, "the_continuum": 127.9, "zero_point_energy": -2.3, "thermal_enthalpy": -4.5, "minus_T_times_entropy": 67.7}, "the_same_rise_by_the_structures'_B3LYP-D4_kJ_per_mol": 126.6}, "rates": [{"celsius": 25, "barrier_by_ωB97M-V_kJ_per_mol": 117.4, "log10_of_the_rate_per_second_with_1_mol_per_L_of_etchant": {"ωB97M-V": -7.8, "PBE0-D3(BJ)": -7.5, "r²SCAN-D4": -4.2, "LC-ωPBE-D3(BJ)": -11.2, "ωB97M-V in C-PCM": -5.8}, "log10_of_the_dilute_rate_constant_from_the_separate_reactants_by_ωB97M-V_L_per_mol_s": -7.8}, {"celsius": 80, "barrier_by_ωB97M-V_kJ_per_mol": 129.7, "log10_of_the_rate_per_second_with_1_mol_per_L_of_etchant": {"ωB97M-V": -6.3, "PBE0-D3(BJ)": -6.1, "r²SCAN-D4": -3.3, "LC-ωPBE-D3(BJ)": -9.2, "ωB97M-V in C-PCM": -4.7}}], "net_reaction": {"about": "That bond's reaction with the neutral reagent, between separate molecules in the continuum with no explicit water, each at 1 mol/L but for water, which is pure. Against eight measured equilibria, ωB97M-V's net reactions are 28 kJ/mol (109%) too favourable for the four in which HF replaces a borate's OH, and 6 (47%) off on average for the rest. Against the NBS tables (Wagman et al., J. Phys. Chem. Ref. Data 11, Suppl. 2, 1982), ωB97M-V in SMD hydrates a lone HF 14 kJ/mol (43%) too weakly, and a water 4 kJ/mol (16%) too strongly, which by itself makes the side with HF too high.", "smiles": "F + [OH][Ge]1([OH])[SiH]2[SiH2][SiH]3[SiH2][SiH]([SiH2]2)[SiH2][SiH]1[SiH2]3 >> [OH][Ge]([OH])([F])[SiH]1[SiH2][SiH]2[SiH2][SiH2][SiH2][SiH]([SiH2]2)[SiH2]1", "free_energy_at_25_C_kJ_per_mol": {"ωB97M-V": -33.2, "PBE0-D3(BJ)": -14.4, "r²SCAN-D4": -30.5, "LC-ωPBE-D3(BJ)": -22.3, "ωB97M-V in C-PCM": -28.5}, "energy_without_thermal_terms_by_ωB97M-V_kJ_per_mol": -62.1}, "other_saddles_or_held_points": {"about": "These are the structures' own B3LYP-D4 energies, with no thermal terms, above the reactants' complex. None is on the paths above.", "list": [{"between": ["the reactants' complex", "an adduct"], "is_a_saddle": true, "energy_kJ_per_mol": 95.2, "changing_bonds_ang": ["Ge–O 2.13", "F–H 1.11", "O–H 1.24", "O–H 1.18", "O–H 1.25"]}, {"between": ["the products' complex", "intermediate 1"], "is_a_saddle": true, "energy_kJ_per_mol": 132.7, "changing_bonds_ang": ["O–H 1.32", "Si–H 1.80"]}]}, "starts_in_the_search": 8687, "series": ["M(OH)₂–M′ in a ten-atom cage, as on a (100) face, in which what changes is the elements", "Ge(OH)₂–Si on an edge of a ten-atom cage cut from silicon and capped with H, as on a (100) face, with Si elsewhere with each etchant"], "structures_ang": {"the separate cluster": ["O -2.198 -2.727 1.485", "Ge -1.916 -1.319 0.348", "O -3.516 -1.257 -0.515", "Si -0.273 -1.853 -1.322", "Si -0.174 -0.021 -2.785", "Si 0.356 1.934 -1.593", "Si 2.417 1.643 -0.508", "Si 2.276 -0.149 1.003", "Si 1.761 -2.113 -0.180", "Si 0.639 0.331 2.619", "Si -1.435 0.696 1.580", "Si -1.289 2.433 0.008", "H -1.466 -2.836 2.113", "H -4.217 -0.875 0.037", "H -0.671 -3.104 -2.027", "H -1.481 0.137 -3.478", "H 0.873 -0.263 -3.816", "H 0.453 3.072 -2.554", "H 3.480 1.367 -1.514", "H 2.782 2.889 0.221", "H 3.588 -0.330 1.689", "H 2.848 -2.399 -1.156", "H 1.662 -3.266 0.757", "H 1.040 1.547 3.379", "H 0.518 -0.799 3.580", "H -2.514 0.940 2.577", "H -2.611 2.622 -0.649", "H -0.929 3.701 0.702"], "the reactants' complex": ["O 2.199 1.932 1.047", "Ge 0.595 1.077 0.921", "O -0.125 1.127 2.592", "Si -0.765 2.376 -0.564", "Si 0.470 2.535 -2.553", "Si 0.938 0.386 -3.379", "Si -1.101 -0.694 -3.809", "Si -2.309 -0.927 -1.810", "Si -2.763 1.199 -0.922", "Si -1.051 -2.232 -0.316", "Si 0.988 -1.172 0.148", "Si 2.184 -0.896 -1.853", "F 1.429 -0.252 4.109", "O -2.377 -0.344 3.029", "O 3.568 0.261 2.774", "O -0.330 -2.210 3.840", "H 2.799 1.392 1.619", "H 0.466 0.616 3.226", "H -1.020 3.718 0.032", "H -0.313 3.287 -3.573", "H 1.732 3.282 -2.297", "H 1.711 0.518 -4.649", "H -1.892 0.098 -4.791", "H -0.848 -2.039 -4.399", "H -3.603 -1.617 -2.087", "H -3.505 1.069 0.362", "H -3.617 1.959 -1.876", "H -0.781 -3.553 -0.948", "H -1.822 -2.468 0.933", "H 1.791 -1.936 1.142", "H 2.468 -2.223 -2.469", "H 3.487 -0.232 -1.574", "H -2.818 -0.532 2.187", "H -1.616 0.246 2.793", "H 2.757 0.010 3.310", "H 3.818 -0.546 2.300", "H 0.369 -1.517 3.957", "H -1.111 -1.698 3.547"], "saddle 1": ["O 2.078 -0.818 -2.160", "Ge 0.856 -0.867 -0.797", "O 1.571 -2.297 0.153", "Si 0.866 0.824 0.903", "Si -0.466 2.647 0.290", "Si -2.578 1.915 -0.418", "Si -3.596 0.895 1.437", "Si -2.326 -0.955 2.132", "Si -0.169 -0.233 2.729", "Si -2.300 -2.510 0.370", "Si -1.329 -1.532 -1.531", "Si -2.557 0.357 -2.169", "F 0.634 1.291 -2.327", "O 2.867 2.510 -1.693", "O 4.405 0.093 -1.001", "O 3.946 -1.533 1.285", "H 1.765 -0.012 -2.636", "H 1.604 -3.115 -0.368", "H 2.252 1.227 1.263", "H 0.178 3.569 -0.675", "H -0.711 3.434 1.538", "H -3.398 3.096 -0.822", "H -4.973 0.445 1.089", "H -3.708 1.875 2.554", "H -2.974 -1.585 3.320", "H -0.301 0.720 3.868", "H 0.644 -1.388 3.200", "H -1.535 -3.727 0.759", "H -3.702 -2.927 0.083", "H -1.208 -2.524 -2.637", "H -2.065 0.935 -3.445", "H -3.969 -0.071 -2.393", "H 3.432 1.780 -1.375", "H 2.001 2.072 -1.924", "H 3.639 -0.287 -1.493", "H 4.340 -0.353 -0.128", "H 3.092 -1.874 0.917", "H 3.697 -1.076 2.102"], "intermediate 1": ["O -2.306 -1.138 0.501", "Ge -0.563 -0.690 1.177", "O -1.149 -0.919 2.911", "Si 0.723 -2.405 0.102", "Si -0.186 -2.612 -2.053", "Si -0.131 -0.530 -3.144", "Si 2.114 0.149 -3.286", "Si 3.004 0.421 -1.129", "Si 2.940 -1.672 -0.067", "Si 1.765 2.106 -0.063", "Si -0.480 1.464 0.127", "Si -1.334 1.162 -2.039", "F 1.238 -0.143 2.197", "O 0.964 1.874 3.846", "O -4.251 0.641 0.920", "O -3.064 1.046 3.445", "H -2.583 -2.027 0.769", "H -0.381 -0.780 3.489", "H 0.625 -3.698 0.839", "H -1.578 -3.134 -1.992", "H 0.615 -3.570 -2.869", "H -0.678 -0.692 -4.525", "H 2.205 1.432 -4.038", "H 2.901 -0.870 -4.037", "H 4.425 0.865 -1.253", "H 3.620 -1.642 1.254", "H 3.707 -2.617 -0.933", "H 2.360 2.476 1.247", "H 1.850 3.316 -0.935", "H -1.278 2.479 0.871", "H -1.178 2.413 -2.836", "H -2.785 0.834 -2.007", "H 1.355 2.642 3.406", "H 1.092 1.128 3.203", "H -3.541 -0.033 0.718", "H -4.124 1.343 0.266", "H -2.367 0.361 3.329", "H -3.544 1.018 2.588"], "held point 1": ["O -0.497 -2.097 1.472", "Ge 1.026 -1.150 1.313", "O 1.022 0.208 2.478", "Si 1.880 -0.551 -0.840", "Si 1.940 1.795 -0.988", "Si -0.012 2.691 -1.919", "Si -0.229 1.652 -4.011", "Si -0.942 -0.554 -3.668", "Si 0.721 -1.745 -2.510", "Si -2.926 -0.513 -2.413", "Si -2.373 0.052 -0.198", "Si -1.902 2.331 -0.567", "F 2.125 -2.346 2.087", "O -1.381 -2.596 4.006", "O 3.578 1.198 2.907", "O -0.015 -0.413 4.892", "H -1.193 -1.573 0.975", "H 0.639 -0.025 3.371", "H 3.274 -1.075 -0.757", "H 2.234 2.341 0.363", "H 3.104 2.109 -1.865", "H 0.253 4.149 -2.123", "H 1.063 1.706 -4.755", "H -1.244 2.365 -4.840", "H -1.090 -1.238 -4.989", "H 1.781 -2.177 -3.465", "H 0.165 -2.975 -1.882", "H -3.883 0.351 -3.180", "H -3.502 -1.892 -2.509", "H -3.780 0.249 0.347", "H -1.604 3.055 0.711", "H -2.981 3.151 -1.212", "H -1.033 -3.458 4.283", "H -1.076 -2.483 3.071", "H 4.005 0.534 3.467", "H 2.667 0.852 2.766", "H 0.691 -0.679 5.501", "H -0.505 -1.249 4.682"], "intermediate 2": ["O -0.547 -1.713 1.540", "Ge 1.204 -1.306 1.485", "O 1.603 -0.265 2.886", "Si 2.176 -0.577 -0.572", "Si 2.154 1.777 -0.695", "Si 0.477 2.703 -2.051", "Si 0.388 1.439 -4.024", "Si -0.475 -0.680 -3.503", "Si 1.187 -1.824 -2.309", "Si -2.483 -0.481 -2.298", "Si -2.190 0.578 -0.216", "Si -1.640 2.715 -1.033", "F 1.846 -2.912 1.968", "O -0.336 1.797 2.598", "O 0.730 -1.320 5.214", "O -1.561 -2.190 4.030", "H -1.074 -1.004 1.065", "H 1.317 -0.662 3.757", "H 3.586 -1.027 -0.390", "H 2.130 2.315 0.690", "H 3.482 2.121 -1.282", "H 0.950 4.083 -2.378", "H 1.735 1.324 -4.654", "H -0.505 2.116 -5.008", "H -0.668 -1.455 -4.768", "H 2.306 -2.175 -3.229", "H 0.680 -3.094 -1.718", "H -3.441 0.155 -3.262", "H -2.987 -1.883 -2.141", "H -3.657 0.832 0.088", "H -1.561 3.732 0.063", "H -2.553 3.329 -2.053", "H -0.821 1.374 1.861", "H 0.390 1.163 2.777", "H 1.273 -2.076 5.486", "H -0.114 -1.715 4.876", "H -1.755 -3.137 4.096", "H -1.245 -2.054 3.101"], "saddle 2": ["O 1.621 -3.369 -0.954", "Ge 0.309 -2.339 -0.282", "O -0.391 -1.378 -1.578", "Si 1.004 -1.305 1.757", "Si -0.833 -0.930 3.178", "Si -1.776 1.213 3.036", "Si -0.027 2.772 3.150", "Si 1.253 2.624 1.190", "Si 2.344 0.545 1.178", "Si -0.126 2.981 -0.678", "Si -1.765 1.303 -0.878", "Si -3.043 1.536 1.085", "F -0.962 -3.574 0.107", "O 1.630 -0.242 -3.012", "O 1.793 -2.981 -3.705", "O -1.009 -2.852 -3.749", "H 1.687 -3.290 -1.939", "H -1.014 -0.290 -1.223", "H 1.874 -2.348 2.370", "H -1.845 -1.991 2.922", "H -0.319 -1.128 4.564", "H -2.645 1.363 4.243", "H -0.586 4.148 3.278", "H 0.817 2.517 4.352", "H 2.337 3.652 1.238", "H 3.450 0.587 2.177", "H 2.955 0.265 -0.152", "H -0.656 4.371 -0.528", "H 0.761 3.012 -1.879", "H -2.687 1.837 -1.950", "H -4.163 0.547 1.127", "H -3.685 2.879 1.233", "H 2.293 0.052 -2.369", "H 0.883 -0.591 -2.458", "H 0.826 -3.047 -3.878", "H 1.923 -2.015 -3.582", "H -0.870 -2.268 -2.953", "H -1.358 -2.264 -4.436"], "the products' complex": ["O -2.461 0.213 -1.293", "Ge -1.346 -1.065 -1.909", "O -1.418 -2.560 -1.051", "Si 0.715 -0.009 -2.544", "Si 0.393 2.310 -2.375", "Si 0.711 3.130 -0.200", "Si 2.915 2.596 0.405", "Si 3.108 0.270 0.650", "Si 2.613 -0.781 -1.392", "Si 1.773 -0.354 2.476", "Si -0.486 0.125 2.077", "Si -0.784 2.366 1.446", "F -2.141 -1.408 -3.523", "O -4.135 -0.502 0.780", "O -3.116 -2.998 0.867", "O 0.453 -3.576 0.515", "H -3.072 -0.085 -0.574", "H -0.961 -0.773 1.002", "H 0.897 -0.372 -3.978", "H 1.405 2.982 -3.239", "H -0.954 2.660 -2.901", "H 0.575 4.617 -0.268", "H 3.851 3.086 -0.644", "H 3.277 3.257 1.690", "H 4.526 -0.075 0.966", "H 2.533 -2.259 -1.230", "H 3.765 -0.502 -2.297", "H 2.245 0.437 3.648", "H 1.956 -1.795 2.799", "H -1.295 -0.149 3.298", "H -0.537 3.210 2.651", "H -2.189 2.604 1.018", "H -3.834 -1.444 0.887", "H -5.063 -0.561 0.509", "H -2.451 -2.826 0.117", "H -2.574 -3.127 1.659", "H 1.310 -3.487 0.074", "H -0.205 -3.152 -0.113"]}, "run_times": ["search by a learned potential (OrbMol-v2) plus a model of solvation (38 atoms): 1,222 s on 32 vCPUs (AMD EPYC).", "convergence of saddles, with the descents to their ends, by B3LYP-D4 in C-PCM water, in PySCF, 8 runs (38 atoms): 2,029 to 7,864 s each on 32 vCPUs (AMD EPYC, Intel Xeon).", "relaxation of the lowest candidates by B3LYP-D4 in C-PCM water, in PySCF, 5 runs (38 atoms): 99 to 2,231 s each on 32 vCPUs (AMD EPYC, Intel Xeon).", "vibrations by B3LYP-D4 in C-PCM water, in PySCF, 16 runs (28 to 38 atoms): 1,024 to 3,647 s each on 32 vCPUs (AMD EPYC, Intel Xeon).", "def2-TZVPD single points in PySCF, in four functionals in SMD water, and in ωB97M-V also in C-PCM and a vacuum, 11 runs (38 atoms): 911 to 2,139 s each on 16 vCPUs (AMD EPYC, Intel Xeon).", "search by a learned potential (OrbMol-v2) plus a model of solvation, 3 runs (10 to 30 atoms): 170 to 569 s each on 16 vCPUs (AMD EPYC, Intel Xeon).", "relaxation of the lowest candidates by B3LYP-D4 in C-PCM water, in PySCF, 2 runs (28 to 30 atoms): 599 to 1,179 s each on 16 vCPUs (AMD EPYC).", "relaxation of the lowest candidates by B3LYP-D4 in C-PCM water, in PySCF, 2 runs (2 to 10 atoms): 12 to 149 s each on 4 vCPUs (AMD EPYC, Intel Xeon).", "vibrations by B3LYP-D4 in C-PCM water, in PySCF, 2 runs (2 to 10 atoms): 7 to 75 s each on 4 vCPUs (AMD EPYC, Intel Xeon).", "search by a learned potential (OrbMol-v2) plus a model of solvation (2 atoms): 11 s on 4 vCPUs (AMD EPYC).", "def2-TZVPD single points in PySCF, in four functionals in SMD water, and in ωB97M-V also in C-PCM and a vacuum, 2 runs (28 to 30 atoms): 827 to 916 s each on 8 vCPUs (AMD EPYC).", "def2-TZVPD single points in PySCF, in four functionals in SMD water, and in ωB97M-V also in C-PCM and a vacuum, 2 runs (2 to 10 atoms): 11 to 136 s each on 4 vCPUs (AMD EPYC, Intel Xeon)."]}